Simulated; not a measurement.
{"property": "formation energy and charge levels of a defect in a 2D semiconductor or insulator", "host": "monolayer MoSSe (Janus 2H)", "formula": "MoSSe", "defect": "Zr on a site of Mo", "symbol": "Zr_Mo", "series": ["Atoms on a site of Mo, in monolayer MoSSe, with what is put in changing", "Monolayers with Zr on the site of a cation, with the host changing"], "method": "Plane-wave PAW DFT in our DFT code, on a free-standing monolayer that repeats only in its plane, with no symmetry and no vibrations. r²SCAN+rVV10 made 63 rough relaxations in a cell of 48 sites at one k-point, from different sites, remade bonds, random moves and net spins, and from the lowest neutral shapes among 120 relaxations in a learned potential. The search had no starts from the learned potential PET-MAD. In 3,051 other cases its starts gave a neutral form over 0.1 eV (4% of a typical gap) below the other first starts' in 1.0%, and such a form of another defect in 2.4%. That test covered only neutral states. r²SCAN+rVV10 relaxed the lowest few at each charge in the main cell of 108 sites at Γ, and HSE06, which has no dispersion here, relaxed the lowest few of those, and each charge's shape at the next. r²SCAN+rVV10 also tried HSE06's lowest. rev-vdW-DF2 relaxed only r²SCAN+rVV10's lowest, or failing that HSE06's. Each of these three functionals has its own lattice, which is held. Forces were brought under 0.025 eV/Å. The charges from −2 to +2 were tried. The screened hybrid is a single point on HSE06's structure. It is r²SCAN with a share of exact exchange that follows the sheet's calculated screening, from 6% at short range to 100% at long range. Spin–orbit coupling is only in the values that name it, which are single points with any moment along the normal. Each listed charge's lowest state in the main cell was tested by our DFT code's search for lower electronic states. A charged cell is corrected to a lone defect by our own form of the dielectric-slab correction (after Komsa and others, Phys. Rev. X 4, 031044), with r²SCAN+rVV10's static polarisabilities and the far atoms' potentials.", "lab_check_and_known_error": "This kind missed its lab check for levels, sites and ionisation energies, and passed it for the type of doping. The levels were measured by tunnelling in Mo and W dichalcogenides on substrates, while these sheets are free, and are themselves uncertain by 0.1 to 0.35 eV. With spin–orbit shifts added, HSE06's one-electron levels missed 21 measured depths by 0.30 eV on average (14% of the gap, against a mark of 10%), mostly by being shallower, and ordered 87% of clearly different pairs rightly. Its charge transition levels missed 12 by 0.29 eV (15%), the screened hybrid's by 0.27 (14%), and both ordered only 55% rightly. HSE06 had the measured type of doping in 24 of 26 cases, and the site, shape or spin in 10 of 14, some of them measured on thicker crystals, and two hosts' ionisation energies missed by 3% on average. Before doubtful measurements were set aside those were 25 of 29, 10 of 15 and, for three hosts, 6%. No formation energy was checked against a measurement. In r²SCAN+rVV10, and mostly in Mo and W dichalcogenides, a cell about twice as large moved formation energies and levels by 0.02 eV on average (under 1% of the mean energy or gap), though a shallow carrier's can move by 0.2. In that functional VASP repeated 49 formation energies to 0.02 eV on average (0.7% of their mean size), and 99 levels to under 0.01 eV (0.3% of the gap). In 59 cases from across this kind, a search with three times the starts found an HSE06 state that was over 0.1 eV lower (4% of a typical gap) at 10 of 195 charges, by up to 0.85 eV, though at none in a Mo or W dichalcogenide.", "definitions": "A defect counts as named while its guests stay near their sites and no other atom leaves its own by most of a bond. Other defects of the same atoms, such as swaps, weren't searched in full. Charge transition levels are thermodynamic, between the lowest shapes and spins found at each charge, and include the weakly screened energy of charging a sheet in vacuum. Of the band gaps, only the screened hybrid's and G₀W₀'s have that energy too, so a level just beyond another method's edge (a negative depth) can be inside a free sheet's gap. The screened hybrid's depths can be a few tenths of an eV too large, as its gap is mostly wider than G₀W₀'s and lacks spin–orbit coupling. A substrate or a dielectric would narrow the gap, and make donors and acceptors shallower. A carrier spreads over the cell if its mean weight on the outer half of the atoms is over 60% of that on all. A charge that is only such a carrier isn't counted, and a method that doesn't hold a charge has no value for its levels. A defect that is positive at mid-gap acts as a donor, and one that is negative as an acceptor, while a neutral one may still be a deep trap. There two charges are given where a level lies within 0.1 eV, and a neutral defect's spread carrier counts as given up. The screening length is 2π times the in-plane polarisability. One-electron levels are Kohn–Sham eigenvalues above that method's valence band, aligned by the far atoms with no charge correction. They're among the ten bands on either side of the last filled one, less those that spread over the cell. Without spin or spin–orbit coupling each holds two electrons. HSE06's solid reservoirs have r²SCAN+rVV10's cells, which are scaled to its own minimum unless they hold layers, chains or molecules. In a limit that is rich in one of the host's elements, the monolayer sets the other's, and no further compound is considered. A method in which the monolayer is unstable against its elements has no such limits. Heights count from the bent sheet, and nearest atoms are in Å from the defect's middle, with z along the normal. Moments are Hirshfeld's. A small v is a vacancy.", "notes": ["Zr_Mo(+1) has another spin within 0.05 eV in HSE06, so its spin is undecided.", "Zr_Mo(+1) has opposed moments in HSE06, which favours them, so it may be a broken-symmetry stand-in for the true spin state. Its largest moment is 0.4 μB there, and 0.3 in r²SCAN+rVV10.", "Zr_Mo(0) has another spin within 0.05 eV in HSE06, so its spin is undecided.", "Zr_Mo(0) has opposed moments in HSE06, which favours them, so it may be a broken-symmetry stand-in for the true spin state. Its largest moment is 0.4 μB there, and 0.3 in r²SCAN+rVV10.", "In HSE06 the level to the charge +2 lies well inside the valence band, and isn't listed.", "In HSE06 the charge +1 is stable over less than 0.15 eV, which is within the method's error."], "host_values": {"vacuum": "Energies count from the mean of the two faces' vacuum levels. In HSE06 that of the S face, at positive z, lies 0.78 eV above the Se face's.", "lattice_constants_Å": {"HSE06": [3.215], "r²SCAN+rVV10": [3.237], "rev-vdW-DF2": [3.236]}, "bonds_in_HSE06_Å": {"Mo–S": [2.4], "Mo–Se": [2.5]}, "band_gap_eV": {"HSE06": 2.1, "screened hybrid": 2.59, "r²SCAN+rVV10": 1.67, "rev-vdW-DF2": 1.61, "r²SCAN+rVV10 with spin–orbit coupling": 1.6, "G₀W₀ from r²SCAN, on HSE06's structure": 2.33}, "valence_band_from_the_vacuum_eV": {"HSE06": -6.07, "screened hybrid": -6.33, "r²SCAN+rVV10": -5.88, "rev-vdW-DF2": -5.86, "r²SCAN+rVV10 with spin–orbit coupling": -5.82}, "static_screening_length_in_r²SCAN+rVV10_Å": 46.3, "formation_energy_eV_per_formula_unit": {"HSE06": -2.58, "r²SCAN+rVV10": -2.38, "rev-vdW-DF2": -2.23}}, "formation_energy_when_neutral_eV": {"from hcp Zr and bcc Mo": {"HSE06": -0.48, "r²SCAN+rVV10": -0.69, "rev-vdW-DF2": -0.47}}, "charge_with_the_Fermi_level_at_mid_gap": {"HSE06": "-1", "screened hybrid": "-1", "r²SCAN+rVV10": "-1", "rev-vdW-DF2": "-1"}, "charges_stable_within_the_gap": {"HSE06": [1, 0, -1, -2], "screened hybrid": [1, 0, -1, -2]}, "charge_transition_levels": [{"transition": "(+1/0)", "from_the_vacuum_eV": {"HSE06": -6.05, "screened hybrid": -6.05, "r²SCAN+rVV10": -6.04, "rev-vdW-DF2": -6.09, "r²SCAN+rVV10 with spin–orbit coupling": -6.02}, "above_the_valence_band_eV": {"HSE06": 0.02, "screened hybrid": 0.29, "r²SCAN+rVV10": -0.16, "rev-vdW-DF2": -0.22, "r²SCAN+rVV10 with spin–orbit coupling": -0.21}, "below_the_conduction_band_eV": {"HSE06": 2.09, "screened hybrid": 2.31, "r²SCAN+rVV10": 1.83, "rev-vdW-DF2": 1.84, "r²SCAN+rVV10 with spin–orbit coupling": 1.8}}, {"transition": "(0/-1)", "from_the_vacuum_eV": {"HSE06": -5.21, "screened hybrid": -5.21, "r²SCAN+rVV10": -5.21, "rev-vdW-DF2": -5.24, "r²SCAN+rVV10 with spin–orbit coupling": -5.2}, "above_the_valence_band_eV": {"HSE06": 0.86, "screened hybrid": 1.12, "r²SCAN+rVV10": 0.67, "rev-vdW-DF2": 0.63, "r²SCAN+rVV10 with spin–orbit coupling": 0.62}, "below_the_conduction_band_eV": {"HSE06": 1.25, "screened hybrid": 1.47, "r²SCAN+rVV10": 1.0, "rev-vdW-DF2": 0.99, "r²SCAN+rVV10 with spin–orbit coupling": 0.98}}, {"transition": "(-1/-2)", "from_the_vacuum_eV": {"HSE06": -4.34, "screened hybrid": -4.33, "r²SCAN+rVV10": -4.29, "rev-vdW-DF2": -4.33, "r²SCAN+rVV10 with spin–orbit coupling": -4.28}, "above_the_valence_band_eV": {"HSE06": 1.73, "screened hybrid": 2.0, "r²SCAN+rVV10": 1.59, "rev-vdW-DF2": 1.54, "r²SCAN+rVV10 with spin–orbit coupling": 1.54}, "below_the_conduction_band_eV": {"HSE06": 0.38, "screened hybrid": 0.59, "r²SCAN+rVV10": 0.07, "rev-vdW-DF2": 0.08, "r²SCAN+rVV10 with spin–orbit coupling": 0.06}}], "agreement_of_the_methods": "HSE06, r²SCAN+rVV10 and rev-vdW-DF2 agree on the sign of the formation energy from the elements, and span 0.22 eV, or 32% of the largest. HSE06, screened hybrid, r²SCAN+rVV10 and rev-vdW-DF2 agree on its charge at mid-gap. From the vacuum, the 4 functionals' (+1/0) levels span 0.05 eV, or 2% of HSE06's gap. From the vacuum, the 4 functionals' (0/-1) levels span 0.03 eV, or 1% of HSE06's gap. From the vacuum, the 4 functionals' (-1/-2) levels span 0.05 eV, or 2% of HSE06's gap.", "states": [{"charge": 1, "method": "HSE06", "net_spin_μB": 1, "structure": "One Zr lies 0.15 Å along the normal from a site of Mo, with 3 S at 2.50 Å, 3 Se at 2.66 Å and 6 Mo at 3.32 Å.", "largest_moments_μB": ["Mo 0.38", "Mo 0.38", "Mo -0.35", "Mo -0.35", "Mo 0.33", "Mo 0.33", "Zr 0.10"], "Bader_charges_e": ["Zr +1.91"], "one_electron_levels_in_the_gap_eV": {"HSE06": ["0.68: up, empty, 56% on Mo, 22% on S, 12% on Se, 10% on Zr", "1.79: up, empty, 73% on Mo, 14% on Se, 12% on S", "0.59: down, empty, 62% on Mo, 16% on S, 13% on Se, 9% on Zr", "0.81: down, empty, 53% on Mo, 24% on S, 12% on Se, 11% on Zr", "1.97: down, empty, 74% on Mo, 14% on Se, 12% on S"], "r²SCAN+rVV10 with spin–orbit coupling": ["0.16: empty", "0.25: empty", "0.35: empty", "1.41: empty", "1.52: empty"]}, "charge_correction_eV": 0.72, "nearest_atoms": ["Zr 0.00 0.00 0.29", "S 0.00 2.05 1.72", "S 1.77 -1.03 1.72", "S -1.78 -1.03 1.71", "Se 1.68 -0.98 -1.52", "Se -1.68 -0.98 -1.52", "Se 0.00 1.94 -1.52", "Mo -1.69 -2.86 0.16", "Mo 1.69 -2.86 0.16", "Mo -3.32 -0.05 0.15", "Mo 3.32 -0.05 0.16", "Mo 1.63 2.89 0.16", "Mo -1.63 2.89 0.15"], "next_states_found": [{"higher_by_eV": {"HSE06": 0.01}, "net_spin_μB": 3, "structure": "One Zr lies 0.14 Å along the normal from a site of Mo, with 3 S at 2.50 Å, 3 Se at 2.66 Å and 6 Mo at 3.32 Å."}]}, {"charge": 0, "method": "HSE06", "net_spin_μB": 0, "structure": "One Zr lies 0.12 Å along the normal from a site of Mo, with 3 S at 2.49 (×2) and 2.52 Å, 3 Se at 2.64 (×2) and 2.66 Å and 6 Mo at 3.26 (×2), 3.31 (×2) and 3.34 (×2) Å.", "largest_moments_μB": ["Mo -0.40", "Mo 0.40", "Mo -0.29", "Mo 0.29", "Mo -0.09", "Mo 0.09"], "Bader_charges_e": ["Zr +1.89"], "one_electron_levels_in_the_gap_eV": {"HSE06": ["0.11: up, filled, 66% on Mo, 16% on S, 13% on Se, 6% on Zr", "0.82: up, empty, 55% on Mo, 22% on S, 12% on Se, 11% on Zr", "2.02: up, empty, 74% on Mo, 13% on Se, 12% on S", "0.11: down, filled, 66% on Mo, 16% on S, 13% on Se, 6% on Zr", "0.82: down, empty, 55% on Mo, 22% on S, 12% on Se, 11% on Zr", "2.02: down, empty, 74% on Mo, 13% on Se, 12% on S"], "r²SCAN+rVV10 with spin–orbit coupling": ["0.08 (×2): filled", "0.35 (×2): empty"]}, "nearest_atoms": ["Zr 0.00 0.00 0.25", "S -0.03 2.03 1.70", "S 1.74 -1.04 1.70", "S -1.78 -1.03 1.70", "Se -1.71 -0.99 -1.52", "Se -0.03 1.93 -1.55", "Se 1.65 -0.99 -1.55", "Mo 3.25 -0.01 0.13", "Mo 1.61 2.82 0.13", "Mo -1.64 2.87 0.14", "Mo 1.67 -2.86 0.14", "Mo -3.34 -0.06 0.15", "Mo -1.72 -2.87 0.15"], "next_states_found": [{"higher_by_eV": {"HSE06": 0.01}, "net_spin_μB": 2, "structure": "One Zr lies 0.11 Å along the normal from a site of Mo, with 3 S at 2.49 (×2) and 2.52 Å, 3 Se at 2.64 (×2) and 2.66 Å and 6 Mo at 3.25 (×2), 3.31 (×2) and 3.35 (×2) Å."}]}, {"charge": -1, "method": "HSE06", "net_spin_μB": 1, "structure": "One Zr lies 0.09 Å along the normal and 0.05 Å sideways from a site of Mo, with 3 S at 2.48 and 2.52 (×2) Å, 3 Se at 2.62 and 2.65 (×2) Å and 6 Mo at 3.24 (×2), 3.28 (×2) and 3.34 (×2) Å.", "largest_moments_μB": ["Mo 0.33", "Mo 0.33", "Zr 0.10", "Mo 0.07", "Mo 0.07", "S 0.05", "S 0.05"], "Bader_charges_e": ["Zr +1.86"], "one_electron_levels_in_the_gap_eV": {"HSE06": ["0.13: up, filled, 65% on Mo, 16% on S, 16% on Se", "0.16: up, filled, 68% on Mo, 14% on Se, 13% on S, 5% on Zr", "0.29: up, filled, 52% on Mo, 25% on S, 12% on Se, 11% on Zr", "0.21: down, filled, 66% on Mo, 15% on Se, 13% on S, 6% on Zr", "0.29: down, filled, 60% on Mo, 18% on S, 14% on Se, 8% on Zr", "0.98: down, empty, 54% on Mo, 23% on S, 13% on Se, 10% on Zr"], "r²SCAN+rVV10 with spin–orbit coupling": ["0.01: filled", "0.15 (×2): filled", "0.25 (×2): filled", "0.51: empty"]}, "charge_correction_eV": 0.75, "nearest_atoms": ["Zr 0.00 0.00 0.20", "S 1.71 -0.99 1.70", "S -0.04 2.04 1.68", "S -1.79 -0.98 1.68", "Se -0.04 1.97 -1.57", "Se -1.73 -0.95 -1.57", "Se 1.64 -0.95 -1.60", "Mo 1.60 -2.81 0.11", "Mo 3.24 0.02 0.11", "Mo 1.59 2.86 0.12", "Mo -1.68 -2.81 0.12", "Mo -1.65 2.91 0.13", "Mo -3.34 -0.02 0.13"]}, {"charge": -2, "method": "HSE06", "net_spin_μB": 0, "structure": "One Zr lies 0.05 Å along the normal from a site of Mo, with 3 S at 2.51 Å, 3 Se at 2.62 Å and 6 Mo at 3.27 Å.", "Bader_charges_e": ["Zr +1.84"], "one_electron_levels_in_the_gap_eV": {"HSE06": ["0.33 (×2): filled, 62% on Mo, 17% on Se, 14% on S, 7% on Zr", "0.51: filled, 51% on Mo, 27% on S, 12% on Se, 11% on Zr"], "r²SCAN+rVV10 with spin–orbit coupling": ["0.23 (×2): filled", "0.34 (×2): filled", "0.50 (×2): filled"]}, "charge_correction_eV": 3.0, "nearest_atoms": ["Zr 0.00 0.00 0.15", "S 0.00 1.99 1.67", "S 1.73 -1.00 1.67", "S -1.73 -1.00 1.67", "Se 0.00 1.94 -1.62", "Se 1.68 -0.97 -1.62", "Se -1.68 -0.97 -1.62", "Mo -1.63 2.84 0.10", "Mo 1.65 -2.83 0.10", "Mo 1.62 2.84 0.10", "Mo -3.27 -0.01 0.10", "Mo -1.65 -2.83 0.10", "Mo 3.27 -0.01 0.10"]}], "run_times": ["r²SCAN+rVV10 single point in our DFT code (48 atoms): 18 s on 4 vCPUs (AMD EPYC).", "r²SCAN+rVV10 rough relaxations of the search, up to eight in turn, in our DFT code, 15 runs (48 atoms): 63 to 1,161 s each on 4 vCPUs (AMD EPYC 9755).", "relaxations with a learned potential, and not DFT (48 atoms): 4 s on one shared H100.", "r²SCAN+rVV10 single point in our DFT code, 7 runs (108 atoms): 32 to 205 s each on 16 vCPUs (AMD EPYC, AMD EPYC 9755).", "r²SCAN+rVV10 relaxation in our DFT code, 8 runs (108 atoms): 89 to 324 s each on 16 vCPUs (AMD EPYC 9755, Intel Xeon 6975P-C).", "HSE06 single point in our DFT code (108 atoms): 18 s on one H200.", "HSE06 relaxation in our DFT code, 10 runs (108 atoms): 12 to 25 s each on one H100.", "HSE06 search for a lower electronic state in our DFT code, 6 runs (108 atoms): 37 to 189 s each on one H100.", "r²SCAN+rVV10 search for a lower electronic state in our DFT code, 5 runs (108 atoms): 365 to 2,224 s each on 16 vCPUs (AMD EPYC 9755, Intel Xeon 6975P-C).", "screened hybrid single point in our DFT code (108 atoms): 24 s on one H200.", "screened hybrid single point with a search for a lower electronic state in our DFT code, 5 runs (108 atoms): 38 to 105 s each on one H100.", "rev-vdW-DF2 single point in our DFT code (108 atoms): 30 s on 16 vCPUs (AMD EPYC).", "rev-vdW-DF2 relaxation with a search for a lower electronic state in our DFT code, 5 runs (108 atoms): 121 to 441 s each on 16 vCPUs (AMD EPYC 9755).", "r²SCAN+rVV10 spin–orbit single point in our DFT code (108 atoms): 14 s on one H200.", "r²SCAN+rVV10 spin–orbit single point with a search for a lower electronic state in our DFT code, 5 runs (108 atoms): 18 to 50 s each on one H100."]}